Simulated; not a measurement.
{"series": "Capture at the levels of N_Si–Sn_Si in silicon", "what_changes": "the charge", "about": "These values are gathered from the members' own records, and the series may have further members that aren't given here. A pair of members is compared in the methods that have both. The methods disagree on it if two put it in opposite orders, each by more than any stated margin, and it's otherwise too close to tell if one is within that margin. Signs are counted likewise. A percentage is null where the mean size is within the margin. Agreement between methods doesn't show that they're right.", "quantities": [{"quantity": "the level above the valence band, in eV", "methods_and_checks": ["DFT, in supercells of 120 to 224 sites, with the screened hybrid HSE06, r²SCAN with 1/ε∞ of exact exchange (DD-r²SCAN), the middle-range hybrid HISS and plain r²SCAN. Each has its own band edges and its own curves, along the line between the two charges' minima. A small v is a vacancy. HSE06's levels passed their lab check, missing 55 measured ones, mostly in Si, Ge and GaN, by 0.13 eV on average (10% of the gap), while HISS's and r²SCAN's failed it. HSE06's differences within a host missed by 0.14 eV, nearly their own mean size, its only three in oxides were about 0.4 eV too shallow, and no gate oxide or silicon nitride was checked."], "members": [{"member": "(+1/0)", "note": "Its own record has further notes.", "HSE06": 0.7, "DD-r²SCAN": 0.63, "HISS": 0.86, "r²SCAN": 0.43}, {"member": "(0/-1)", "HSE06": 0.97, "DD-r²SCAN": 0.95, "HISS": 1.22, "r²SCAN": 0.72}], "agreement": {"margin": 0.03, "all methods": {"on_each_member's_sign": {"agree": 2, "disagree": 0}, "on_each_pair's_order": {"disagree": 0}}, "DD-r²SCAN against HSE06": {"on_each_member's_sign": {"agree": 2, "disagree": 0}, "on_each_pair's_order": {"disagree": 0}, "mean_difference": -0.045, "mean_absolute_difference_as_percent_of_the_mean_size": 5.4, "mean_absolute_difference_in_changes_between_members_as_percent_of_their_mean_size": 18.5}, "HISS against HSE06": {"on_each_member's_sign": {"agree": 2, "disagree": 0}, "on_each_pair's_order": {"disagree": 0}, "mean_difference": 0.205, "mean_absolute_difference_as_percent_of_the_mean_size": 24.6, "mean_absolute_difference_in_changes_between_members_as_percent_of_their_mean_size": 33.3}, "r²SCAN against HSE06": {"on_each_member's_sign": {"agree": 2, "disagree": 0}, "on_each_pair's_order": {"disagree": 0}, "mean_difference": -0.26, "mean_absolute_difference_as_percent_of_the_mean_size": 31.1, "mean_absolute_difference_in_changes_between_members_as_percent_of_their_mean_size": 7.4}}}, {"quantity": "the mean of the two charges' relaxation energies, in eV", "methods_and_checks": ["DFT, in supercells of 120 to 224 sites, with the screened hybrid HSE06, r²SCAN with 1/ε∞ of exact exchange (DD-r²SCAN), the middle-range hybrid HISS and plain r²SCAN. Each has its own band edges and its own curves, along the line between the two charges' minima. A small v is a vacancy. These missed their lab check: 20 in HSE06, mostly in GaN, were too large by 0.17 eV on average (53% of their mean), as an offset and not a factor, though changes within a host were good to 28%."], "members": [{"member": "(+1/0)", "note": "Its own record has further notes.", "HSE06": 0.22, "HISS": 0.32, "r²SCAN": 0.18}, {"member": "(0/-1)", "HSE06": 0.23, "DD-r²SCAN": 0.21, "r²SCAN": 0.17}]}, {"quantity": "the classical barrier to capturing a hole, in eV, where the level is in the gap and the curves give one under 2.5", "methods_and_checks": ["DFT, in supercells of 120 to 224 sites, with the screened hybrid HSE06, r²SCAN with 1/ε∞ of exact exchange (DD-r²SCAN), the middle-range hybrid HISS and plain r²SCAN. Each has its own band edges and its own curves, along the line between the two charges' minima. A small v is a vacancy. These missed their lab check: half of 16 in HSE06 were 0.12 to 2.3 eV where the measured activation energy is under 0.09, so a high one doesn't show that the real capture is slow."], "members": [{"member": "(+1/0)", "note": "Its own record has further notes. r²SCAN's rests on an extended curve.", "DD-r²SCAN": 0.09, "r²SCAN": 0.02}, {"member": "(0/-1)", "note": "HSE06's, DD-r²SCAN's, HISS's and r²SCAN's rest on an extended curve."}]}]}